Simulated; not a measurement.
{"formula": "Co3Al", "space_group": "Cmcm", "property": "band gap", "method": {"name": "HSE06, without phonons or spin–orbit coupling", "program": "dft", "known_error": "In our tests HSE06 closed several narrow gaps, of up to 0.3 eV, and an optical one of 0.75 eV. A zero can also be false where the real crystal has a lower symmetry."}, "notes": ["The remaining notes are on the crystal's structure and ground state.", "r²SCAN puts the magnetic metals Cr, Fe and Co too low in energy beside many of their compounds, so one that has been made can seem unstable, most of all where that element is among its competing phases.", "r²SCAN can give a metal moments that are too large, or that the real one lacks, and can choose the wrong order."], "values": {"band_gap_eV": 0.0}, "structure": {"cell": {"a": 5.653, "b": 8.009, "c": 4.02}, "sites": [["Co", "4c", 0, 0.1286, 0.25], ["Co", "8g", 0.2434, 0.8774, 0.25], ["Al", "4c", 0, 0.6261, 0.25]], "relaxed_in": "r²SCAN", "starting_structure": "a calculated one from the Open Quantum Materials Database"}, "ground_state": {"method": "r²SCAN", "program": "dft", "energy_above_hull_meV_per_atom": 37, "band_gap_eV": 0.0, "magnetic_order": "ferromagnetic"}, "notes_on_the_results": {"notes": ["Neither spin has a gap at the Fermi level in HSE06.", "The remaining notes are on the crystal's structure and ground state.", "The crystal's relaxation began in space group P6_3/mmc with 8 atoms in the primitive cell, and didn't keep that symmetry."]}, "run_times": {"this_property": ["HSE06 single point with band energies (8 atoms, 216 k-points, bands at 9 k-points, spin-polarised): 64 s on 16 vCPUs (Intel Xeon).", "HSE06 single point (8 atoms, 216 k-points, spin-polarised): 41 s on 16 vCPUs (AMD EPYC).", "Together these used 28 vCPU-minutes."]}}